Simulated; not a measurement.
{"material": "amorphous Zr₈₉Ti₁₁ oxide", "nominal_atomic_percent": {"O": 66.67, "Ti": 3.67, "Zr": 29.67}, "how_its_cells_were_made": "The learned potential PET-MAD-S 1.6 cooled 6 melts of about 100 atoms (starting temperature 3400 to 4200 K) at 75 to 92 K/ps, with its pressure corrected to DFT's, to 45% of their starting temperature, and then to 300 K in a few ps. VASP, in r²SCAN+rVV10 without spin, then relaxed each glass's atoms and volume at 0 K. Springs kept the hot anions from pairing. So fast a quench leaves more disorder than a real glass has, and the composition may really crystallise or unmix.", "cell": "Number 5 of 6. One cell's values scatter about the glass's.", "atoms_in_the_cell": {"O": 66, "Ti": 3, "Zr": 30}, "structure": {"method": "A learned potential's quench, last relaxed in r²SCAN+rVV10 by our DFT code.", "cubic_cell_side_angstrom": 10.656, "positions_angstrom": {"O": [[4.11, 5.99, 10.1], [6.36, 4.95, 4.13], [6.78, 2.23, 3.99], [2.41, 6.55, 1.74], [7.65, 8.37, 8.58], [1.82, 0.54, 0.76], [1.55, 4.38, 4.11], [7.36, 0.25, 9.65], [3.48, 4.49, 7.55], [7.16, 8.32, 4.55], [10.57, 8.51, 8.22], [6.1, 4.21, 7.51], [6.66, 5.75, 9.49], [4.82, 8.2, 0.48], [1.64, 3.07, 6.34], [7.88, 2.09, 6.55], [3.44, 6.96, 6.78], [10.18, 9.75, 10.31], [9.76, 8.72, 2.51], [8.64, 0.16, 1.52], [8.79, 3.83, 3.39], [3.58, 10.45, 2.96], [4.34, 9.48, 5.35], [2.94, 1.17, 5.15], [6.22, 10.34, 2.89], [10.3, 1.93, 1.64], [9.26, 6.83, 5.84], [10.64, 1.54, 9.62], [10.04, 5.95, 3.31], [7.35, 5.18, 1.44], [2.39, 1.21, 8.23], [0.94, 0.24, 3.57], [10.65, 0.84, 7.25], [4.81, 2.07, 2.56], [9.45, 3.9, 10.47], [10.05, 3.87, 7.83], [4.24, 3.7, 5.27], [5.02, 7.93, 8.59], [10.09, 2.15, 4.73], [3.69, 6.06, 4.11], [4.74, 4.78, 1.76], [1.57, 6.73, 9.49], [4.84, 2.18, 8.58], [7.6, 2.54, 1.38], [3.36, 2.3, 0.06], [6.17, 7.33, 2.54], [6.19, 6.82, 6.41], [9.33, 6.15, 8.8], [7.65, 2.65, 9.09], [1.31, 8.05, 4.32], [7.43, 10.25, 6.76], [7.51, 8.3, 0.51], [1.44, 8.75, 1.24], [5.03, 10.39, 8.29], [1.88, 9.41, 6.57], [2.31, 2.58, 2.42], [4.67, 0.14, 0.27], [9.64, 9.23, 5.9], [5.4, 1.58, 6.13], [8.21, 4.58, 6.2], [10.03, 6.56, 0.66], [8.53, 0.04, 4.06], [1.49, 3.59, 9.25], [1.03, 4.48, 1.12], [0.82, 5.82, 6.2], [2.67, 9.37, 9.2]], "Ti": [[3.65, 1.04, 1.55], [3.82, 0.97, 9.44], [0.6, 2.59, 7.9]], "Zr": [[0.83, 10.26, 8.75], [6.08, 9.22, 9.85], [1.28, 2.55, 0.41], [8.66, 1.63, 10.53], [2.8, 4.75, 2.48], [5.62, 6.83, 4.39], [6.63, 1.18, 7.9], [2.75, 5.24, 5.78], [0.59, 7.35, 2.47], [3.66, 2.5, 6.85], [7.79, 8.2, 6.46], [6.29, 3.66, 2.47], [4.91, 5.86, 8.21], [0.32, 5.24, 9.65], [7.64, 9.03, 2.65], [2.38, 9.8, 4.52], [6.52, 3.54, 5.65], [8.68, 1.73, 3.05], [5.79, 6.34, 0.67], [5.16, 0.68, 4.16], [9.29, 4.78, 1.66], [1.41, 2.24, 4.28], [0.38, 7.86, 6.32], [9.17, 7.96, 9.84], [8.02, 4.51, 8.38], [9.11, 0.54, 5.91], [3.81, 8.92, 7.3], [0.11, 10.34, 1.62], [9.83, 5.01, 5.13], [2.85, 7.73, 10.65]]}}, "density": {"method": "The volume that VASP's r²SCAN+rVV10 gave after the learned potential's quench.", "known_error": "It was 4% from the measured density (root mean square) in 45 oxide glasses and dense films.", "g_per_cm3": 5.4}, "thermal_conductivity": {"method": "Calculated by the harmonic theory of Allen and Feldman, in r²SCAN+rVV10 without spin, by our plane-wave PAW DFT code. That relaxed the cell's atoms again at its volume, to 0.003 eV/Å, and found its force constants by perturbation theory, at 500 eV and Γ. They were interpolated to 4×4×4 wavevectors, with the long-ranged forces of the Born charges. A mode's diffusivity sums its couplings to the others by the heat flux, and we gave that sum's delta function a Gaussian's standard deviation of 1.2 meV, which is four spacings of the lower half of the modes. The modes have Bose–Einstein statistics, and the structure is frozen at every temperature. Anharmonicity, the long free paths of sound waves, any electrons' heat and a film's interfaces are left out.", "known_error": "It usually reads low, and it failed its check on films. For about 55 bulk oxide glasses at room temperature, it gave a median 0.8 of the measured value, and 0.65 to 1.1 for eight in ten. About a quarter of those were measured as diffusivities, which we multiplied by our own heat capacities. For 19 oxide and nitride films the median was 0.8 too, but that range was 0.5 to 1.6, and it predicted the changes between one laboratory's films no better than assuming none. In–Zn and In–Ga–Zn oxides read 0.45 to 0.75, and no oxide of Hf or Zr could be checked. Other temperatures are nearly unchecked, and the cold values can be much lower still, as Si₃N₄'s was at 100 K.", "at_300_k_w_per_m_k": 1.04, "along_x_y_and_z_at_300_k_w_per_m_k": [0.995, 1.08, 1.06], "by_temperature_w_per_m_k": {"100 K": 0.49, "150 K": 0.706, "200 K": 0.861, "250 K": 0.968, "300 K": 1.04, "400 K": 1.14, "500 K": 1.19, "600 K": 1.22}}, "dielectric_response": {"method": "Perturbation theory in r²SCAN+rVV10 by our DFT code, on a shifted 2×2×2 mesh, with the ions' part from the harmonic modes at Γ. One soft mode can dominate that part in a cell.", "known_error": "These weren't themselves checked against measurements. In 356 oxide cells both constants were a median 2% above those of a method in VASP, whose static constant erred by about 25% against measured oxides. That one was 1.6 to 1.8 times too high for five of nine films with much La or Zr, and only 0.4 to 0.6 of the four highest measured constants, those of Nb₂O₅, SrTa₂O₆, LaLuO₃ and a bismuth borate.", "electronic_dielectric_constant": 4.85, "static_dielectric_constant": 27.4, "mean_born_charges_e": {"O": -2.6, "Ti": 4.84, "Zr": 5.23}}, "run_times": ["r²SCAN+rVV10 relaxation, perturbation theory with a field and Allen–Feldman sums in our DFT code (99 atoms): 488 s on 16 vCPUs (AMD EPYC)."]}